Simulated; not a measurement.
{"formula": "Cu2V2O7", "space_group": "C2/c", "property": "altermagnetism and spin splitting", "method": {"name": "r²SCAN+U (U = 3 eV on Cu and 1 eV on V)", "program": "dft", "known_error": "Its classing of a given order agreed with a second analysis for all 137 antiferromagnets in our tests, so it is as sure as the calculated order and structure."}, "notes": ["The remaining notes are on the crystal's structure and ground state.", "A crystal with this formula and space group has been made, but this one began from another, predicted structure, and needn't have the same arrangement of atoms.", "In our tests on ten oxides and oxychlorides of divalent Cu, the gap in r²SCAN with a U missed measured ones by 0.4 eV on average, and was from 1.0 too narrow to 0.4 too wide.", "r²SCAN+U can choose the wrong magnetic order, or give one to a crystal that really has none."], "values": {"is_altermagnet": false, "largest_spin_moment_within_a_sphere_μB": 0.64, "best_other_order_less_best_altermagnet_meV_per_magnetic_atom": -3.0}, "measured": ["Measured on Cu2V2O7 (Fdd2): ordered moment 0.93 μB (for Cu, neutron diffraction).", "Measured on Cu2V2O7 (Fdd2): ordered moment 0.84 μB (for Cu, 5 K, neutron powder diffraction)."], "structure": {"cell": {"a": 7.599, "b": 10.371, "c": 6.959, "beta": 105.42}, "sites": [["Cu", "8f", 0.2195, 0.0154, 0.0445], ["V", "8f", 0.2109, 0.244, 0.7035], ["O", "4e", 0, 0.7086, 0.25], ["O", "8f", 0.1354, 0.1774, 0.1232], ["O", "8f", 0.1839, 0.3499, 0.4853], ["O", "8f", 0.2084, 0.077, 0.7825]], "relaxed_in": "r²SCAN+U (U = 3 eV on Cu and 1 eV on V)", "starting_structure": "a calculated one from the Alexandria database"}, "ground_state": {"method": "r²SCAN+U", "program": "dft", "energy_above_hull_meV_per_atom": 64, "magnetic_order": "antiferromagnetic"}, "notes_on_the_results": {"notes": ["In the calculated order, spins are opposed in all of the Cu–Cu pairs at 3.24 Å and in all at 3.49 Å. The real crystal's pattern can be another.", "It isn't an altermagnet, since an inversion takes one spin's atoms to the other's, which makes the two spins' bands the same at every k-point. Of the orders that were searched, the best altermagnet lies 3 meV per Cu higher. That compares the best order of each sort on the structure and k-points of the search's rougher runs, and so leaves out what each gains by relaxing.", "The remaining notes are on the crystal's structure and ground state.", "The crystal lies 64 meV per atom above another structure of this formula, a measured one (COD 9009357) in space group C2/c too but with its atoms arranged differently."]}}